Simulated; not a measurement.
{"formula": "CaCd3O4", "space_group": "Cmmm", "property": "Bader charges", "method": {"name": "r²SCAN, with Bader's analysis of the density", "program": "our DFT code", "known_error": "In our tests on over 100 crystals, our DFT code's and VASP's mean charges of an element differed by 0.01 e in the median, and by about 0.3 e at most, in perchlorates, where our DFT code's match a calculation with all the electrons."}, "notes": ["A Bader charge is not an oxidation state: in a salt it's usually smaller, and in an alloy it also counts how the atoms share the space.", "Our own script averages the atoms' charges, and gives any maximum of the density on a bond between two like atoms of a non-metal or metalloid to those atoms.", "The remaining notes are on the crystal's structure and ground state.", "The gap of an oxide of Zn, Cd, In or tetravalent Sn in r²SCAN is often half the real one."], "structure": {"cell": {"a": 6.651, "b": 9.436, "c": 3.358}, "sites": [["Ca", "2a", 0, 0, 0], ["Cd", "2b", 0.5, 0, 0], ["Cd", "4f", 0.25, 0.25, 0.5], ["O", "4h", 0.2487, 0, 0.5], ["O", "4i", 0, 0.2508, 0]], "relaxed_in": "r²SCAN", "starting_structure": "a calculated one from the Materials Project"}, "values": {"mean_charges_e": {"Ca": 1.55, "Cd": 1.23, "O": -1.31}, "mean_basin_volumes_Å3": {"Ca": 11.1, "Cd": 14.2, "O": 12.9}}, "ground_state": {"method": "r²SCAN", "program": "our DFT code", "energy_above_hull_meV_per_atom": 3, "magnetic_order": "none"}, "run_times": {"this_property": ["Our DFT code, r²SCAN single point with Bader charges (8 atoms, 336 k-points): 19 s on 4 vCPUs (Intel Xeon)."]}}